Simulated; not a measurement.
{"formula": "C11H11Br2N2Sb", "space_group": "P2_1/m", "property": "band gap", "method": {"name": "HSE06, without phonons or spin–orbit coupling, but for the values that name the coupling", "program": "dft", "known_error": ""}, "notes": ["The change that spin–orbit coupling makes to the gap is from HSE06 made self-consistent with it.", "Coordinates of k are in the reciprocal axes of the conventional cell."], "values": {"band_gap_eV": 2.8, "gap_type": "indirect", "valence_top_at": "zone-boundary point k = (0, 0, 0.5)", "conduction_bottom_at": "zone-boundary point k = (0.5, 0, −0.5)", "least_direct_gap_eV": 2.86, "least_direct_gap_at": "zone-boundary point k = (0, 0, 0.5)", "band_gap_with_spin_orbit_eV": 2.78, "least_direct_gap_with_spin_orbit_eV": 2.83}, "structure": {"cell": {"a": 5.639, "b": 16.418, "c": 6.989, "beta": 97.15}, "sites": [["N", "4f", 0.1374, 0.1683, 0.1591], ["H", "2e", 0.1397, 0.25, 0.628], ["H", "4f", 0.0169, 0.5274, 0.2425], ["H", "4f", 0.0384, 0.6955, 0.2208], ["H", "4f", 0.291, 0.0611, 0.0814], ["H", "4f", 0.2969, 0.5391, 0.5856], ["H", "4f", 0.3138, 0.6885, 0.5717], ["C", "2e", 0.0682, 0.25, 0.7652], ["C", "4f", 0.0001, 0.5382, 0.7518], ["C", "4f", 0.0266, 0.7052, 0.7461], ["C", "4f", 0.1533, 0.0869, 0.1586], ["C", "4f", 0.1729, 0.5753, 0.6564], ["C", "4f", 0.1845, 0.6595, 0.6514], ["Sb", "2e", 0.3733, 0.25, 0.9793], ["Br", "4f", 0.4895, 0.6125, 0.2244]], "relaxed_in": "r²SCAN+rVV10", "starting_structure": "a measured one from the Crystallography Open Database"}, "ground_state": {"method": "r²SCAN+rVV10", "program": "dft", "energy_above_hull_meV_per_atom": 211, "band_gap_eV": 2.12, "band_gap_with_spin_orbit_eV": 2.1, "magnetic_order": "none"}, "run_times": {"this_property": ["HSE06 single point with band energies (54 atoms, 16 k-points, bands at 5 k-points): 56 s on 32 vCPUs (AMD EPYC).", "HSE06 single point with band energies (54 atoms, 9 k-points, bands at 2 k-points): 16 s on 16 vCPUs (AMD EPYC).", "HSE06+SOC single point with band energies (54 atoms, 9 k-points, bands at 2 k-points): 2.6 min on 32 vCPUs (Intel Xeon).", "Together these used 2.0 vCPU-hours."]}}